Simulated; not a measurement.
{"material": "amorphous SiO₂/largely crystalline HfO₂ with an oxide layer of 75% Ta and 25% Ce", "family": "dipole layers between amorphous silica and largely crystalline hafnia", "design": {"dopant": "Ce", "codopant": "Ta", "share": 75}, "added_cations_1e14_per_cm2": {"Ce": 1.81, "Ta": 5.44}, "method": "Learned potentials made this structure. NEP89 quenched the two films, and PET-MAD relaxed them, and then, with every mass set to 25 u, melted the middle of the stack at 5000 K, held it at 3200 K for 4.5 ps, cooled it to 1400 K in 9 ps and then to 100 K, and relaxed it. r²SCAN at 500 eV (PAW, Γ point, dipole correction) then relaxed it for up to 12 steps, towards 0.12 eV/Å. Atoms tagged 0 stayed where the potentials put them, and those tagged 2 moved as one body. The undoped stacks' and crystalline oxides' values were calculated beforehand in the DFT code, with the same PAW files. A threshold shift is the vacuum step of a blank, which is the same stack with a layer of HfO₂, less this stack's.", "check_against_measurements": "This method missed its check: for six elements, differences between mean shifts were 0.32 V off, where 0.25 was allowed and predicting no change gives 0.44. That supports a large change's direction, and not its size. The other quantities are unchecked. No measured shift was compared for Ce.", "limits": "There is no silicon channel, gate metal or fixed charge, and the layer was put at the interface by hand. The potentials have no explicit long-range electrostatics. PET-MAD's energies favour large dipoles more than r²SCAN's do, so it probably exaggerates differences between layers. The slab's free faces can set its gap. The melt's height is fixed by an assumed volume for each oxide, which the added thickness mostly repeats.", "note": "This is one small glass. Its step scatters from glass to glass by 0.6 to 1.2 V, depending on the layer, so only the mean of many is a prediction. A state's shares are as the DFT code divides it among the atoms, and another division would give other shares.", "zero_of_the_shifts": "The blank only adds HfO₂ to HfO₂, which should shift nothing, yet its vacuum step lies 0.26 ± 0.05 V from that of the stack with no layer, for an unknown cause. So the zero of these shifts is unsure by about that much, and those from the blank were mostly more negative than the measured ones.", "threshold_shift_of_all_cells_V": {"mean": -0.377, "standard_error": 0.063, "cells": 125, "mean_from_the_stack_with_no_layer": -0.113}, "r2SCAN": {"vacuum_step_hafnia_less_silica_eV": -0.798, "slab_gap_eV": 1.274, "highest_filled_state_shares": {"Si": 0.0, "O": 0.94, "Hf": 0.04, "Ta": 0.01, "Ce": 0.0}, "lowest_empty_state_shares": {"Si": 0.0, "O": 0.03, "Hf": 0.0, "Ta": 0.0, "Ce": 0.96}, "threshold_shift_V": -0.73, "largest_force_left_eV_per_angstrom": 0.088, "dopants": {"Ce": {"effective_coordination_number": 4.63, "oxygen_bond_angstrom": 2.228, "share_of_its_oxygens_on_Si": 0.18, "share_of_its_oxygens_on_Hf": 0.45}, "Ta": {"effective_coordination_number": 5.15, "oxygen_bond_angstrom": 1.939, "share_of_its_oxygens_on_Si": 0.21, "share_of_its_oxygens_on_Hf": 0.59}}, "Si_O_Si_bridges": 43, "oxygens_on_one_Si": 10, "O_O_bonds": 0}, "structure_from_the_learned_potentials": {"cell_angstrom": [10.5, 10.5, 30.0], "elements": "Si O O O O O O O O O Si O Si O O Si Si Si O O O O Si O O O O O Si O O Si O O O Si Si O O O O O O O O Si O Si O O Si Si Si O Si Si Si Si O O Si O O Si O O O Si O O Si O O O Hf Hf Hf O O Hf Hf O O O O Hf O O O Hf O O Hf O O O Hf O O Hf Hf Hf O Hf O O O O Hf O Hf O O O Hf Hf O O O O Hf O Hf O Hf O O O O Hf O O O O O O O Hf O O O O Hf Hf O Ta O Ta O O O O O Ce O Ta O O Ta Ce O Ta O O O O O O Ta O O", "tags": "101111111000101100001001001001001111110001001000101111111000110011000111211211111111222211121212121221211221222221112122212122121222112111211222111111111111111111111111111", "positions_angstrom": [[7.854, 3.163, 12.23], [1.604, 3.578, 8.782], [9.281, 1.626, 9.672], [3.501, 3.547, 10.743], [1.167, 1.972, 11.171], [8.077, 9.975, 10.284], [9.587, 0.654, 12.108], [7.457, 4.604, 11.526], [5.377, 9.141, 10.644], [5.848, 6.997, 9.144], [1.526, 3.075, 7.249], [8.261, 9.441, 5.517], [10.048, 1.864, 11.098], [1.726, 1.472, 7.183], [9.538, 6.375, 12.018], [0.171, 7.53, 11.7], [8.939, 3.014, 6.164], [4.393, 4.19, 7.191], [9.164, 0.213, 7.64], [5.529, 4.785, 6.132], [3.469, 0.538, 10.657], [5.599, 0.946, 6.346], [9.341, 0.075, 6.023], [10.31, 8.768, 12.652], [7.541, 5.536, 7.702], [2.897, 3.779, 6.585], [7.279, 1.676, 11.739], [0.413, 10.182, 5.761], [8.28, 0.438, 8.961], [1.676, 7.204, 12.252], [4.138, 5.215, 8.423], [7.196, 8.347, 6.15], [2.273, 5.731, 10.245], [6.875, 7.137, 11.68], [1.015, 10.171, 10.434], [1.989, 0.567, 11.37], [1.403, 8.916, 9.526], [8.239, 5.707, 16.603], [1.435, 9.415, 8.001], [3.192, 10.084, 6.113], [8.231, 4.339, 5.46], [2.298, 2.917, 13.308], [5.116, 2.912, 7.886], [6.744, 0.899, 8.676], [8.428, 6.518, 9.797], [7.1, 5.345, 6.142], [7.702, 2.66, 7.187], [7.386, 6.855, 8.646], [2.964, 8.579, 9.841], [7.171, 6.848, 5.462], [2.898, 4.456, 9.49], [5.614, 7.534, 10.716], [3.488, 3.647, 12.399], [9.457, 3.169, 11.878], [4.104, 9.762, 9.867], [8.089, 6.091, 11.32], [8.051, 0.184, 11.795], [1.708, 10.411, 6.745], [7.702, 8.119, 7.679], [9.097, 1.572, 5.372], [2.684, 4.506, 17.55], [4.856, 3.156, 13.056], [4.488, 10.1, 8.342], [6.295, 1.896, 7.484], [0.366, 7.789, 10.076], [5.486, 9.602, 14.347], [5.653, 8.899, 6.167], [4.717, 10.113, 6.733], [10.487, 3.394, 6.674], [3.132, 5.179, 12.754], [2.864, 6.316, 11.647], [4.325, 6.918, 11.417], [4.733, 6.02, 24.628], [1.307, 7.651, 19.102], [2.728, 7.729, 20.526], [6.172, 9.523, 23.101], [10.378, 2.406, 19.196], [6.764, 1.081, 18.808], [5.426, 4.608, 15.627], [7.834, 0.669, 20.542], [10.485, 9.436, 19.323], [6.503, 7.83, 18.936], [4.167, 0.837, 19.047], [3.699, 6.016, 20.459], [2.292, 6.022, 24.577], [0.922, 2.522, 23.096], [9.984, 9.522, 24.628], [5.057, 0.773, 22.81], [1.533, 4.34, 18.764], [5.077, 9.459, 19.072], [5.43, 10.003, 17.093], [10.306, 7.772, 22.813], [8.125, 1.178, 17.176], [5.058, 7.771, 22.814], [1.151, 5.926, 20.97], [10.308, 4.273, 22.812], [10.39, 6.048, 19.327], [2.292, 2.522, 24.569], [6.622, 4.178, 18.891], [8.838, 4.271, 24.205], [6.175, 2.522, 23.106], [5.283, 2.585, 19.274], [9.984, 6.022, 24.628], [7.834, 4.301, 20.5], [8.886, 9.391, 20.813], [5.058, 4.271, 22.814], [2.333, 0.77, 22.614], [3.974, 3.897, 18.323], [0.923, 6.023, 23.102], [2.292, 9.526, 24.574], [3.586, 4.27, 24.202], [7.543, 2.525, 24.584], [7.586, 4.268, 22.621], [1.232, 0.783, 19.099], [2.654, 4.337, 20.564], [9.899, 6.212, 15.554], [7.585, 0.777, 22.621], [8.94, 2.389, 20.64], [7.584, 7.772, 22.62], [4.733, 9.521, 24.625], [3.586, 0.77, 24.2], [6.43, 2.522, 20.978], [6.172, 6.021, 23.104], [6.397, 9.525, 20.85], [3.587, 7.77, 24.203], [7.542, 9.525, 24.574], [3.535, 8.332, 18.371], [2.336, 4.274, 22.615], [9.464, 4.29, 19.199], [8.837, 7.771, 24.204], [9.986, 2.52, 24.625], [10.306, 0.771, 22.81], [3.786, 2.658, 20.699], [6.403, 7.62, 15.792], [4.733, 2.519, 24.628], [2.91, 6.038, 17.105], [1.06, 7.543, 15.266], [2.656, 0.819, 20.492], [7.543, 6.023, 24.576], [3.753, 9.467, 20.694], [1.223, 2.61, 20.92], [2.335, 7.772, 22.619], [0.922, 9.522, 23.1], [8.838, 0.771, 24.204], [7.606, 9.685, 12.966], [1.19, 3.034, 14.811], [7.421, 3.275, 13.787], [7.382, 8.881, 14.746], [2.207, 3.526, 16.318], [2.084, 0.003, 12.881], [9.2, 0.501, 18.92], [4.376, 1.664, 15.267], [1.203, 9.487, 20.966], [6.348, 6.0, 17.196], [8.911, 6.117, 20.78], [4.409, 10.314, 15.628], [0.593, 9.2, 17.327], [0.332, 6.355, 17.288], [1.888, 7.835, 17.098], [0.73, 9.616, 14.319], [9.638, 2.381, 17.296], [7.713, 7.705, 20.466], [8.846, 7.701, 14.654], [6.556, 6.126, 21.016], [10.492, 4.455, 14.712], [9.188, 7.752, 19.046], [6.786, 2.231, 16.203], [0.489, 1.358, 14.932], [5.785, 3.039, 14.805], [2.803, 9.318, 15.824], [8.194, 10.136, 15.855]]}, "structure_after_r2SCAN": {"cell_angstrom": [10.5, 10.5, 30.0], "elements": "Si O O O O O O O O O Si O Si O O Si Si Si O O O O Si O O O O O Si O O Si O O O Si Si O O O O O O O O Si O Si O O Si Si Si O Si Si Si Si O O Si O O Si O O O Si O O Si O O O Hf Hf Hf O O Hf Hf O O O O Hf O O O Hf O O Hf O O O Hf O O Hf Hf Hf O Hf O O O O Hf O Hf O O O Hf Hf O O O O Hf O Hf O Hf O O O O Hf O O O O O O O Hf O O O O Hf Hf O Ta O Ta O O O O O Ce O Ta O O Ta Ce O Ta O O O O O O Ta O O", "tags": "101111111000101100001001001001001111110001001000101111111000110011000111211211111111222211121212121221211221222221112122212122121222112111211222111111111111111111111111111", "positions_angstrom": [[7.858, 3.185, 12.203], [1.604, 3.578, 8.782], [9.264, 1.645, 9.648], [3.482, 3.602, 10.654], [1.156, 1.973, 11.086], [8.101, 9.961, 10.248], [9.56, 0.707, 12.086], [7.455, 4.634, 11.544], [5.372, 9.146, 10.634], [5.848, 6.997, 9.144], [1.526, 3.075, 7.249], [8.261, 9.441, 5.517], [10.047, 1.897, 11.058], [1.726, 1.472, 7.183], [9.533, 6.385, 12.019], [0.132, 7.564, 11.615], [8.939, 3.014, 6.164], [4.393, 4.19, 7.191], [9.164, 0.213, 7.64], [5.529, 4.785, 6.132], [3.462, 0.538, 10.652], [5.599, 0.946, 6.346], [9.341, 0.075, 6.023], [10.184, 8.822, 12.477], [7.541, 5.536, 7.702], [2.897, 3.779, 6.585], [7.277, 1.735, 11.64], [0.413, 10.182, 5.761], [8.28, 0.438, 8.961], [1.652, 7.313, 12.144], [4.138, 5.215, 8.423], [7.196, 8.347, 6.15], [2.239, 5.79, 10.166], [6.868, 7.159, 11.673], [1.021, 10.148, 10.452], [1.983, 0.579, 11.368], [1.397, 8.913, 9.516], [8.027, 5.831, 16.217], [1.435, 9.415, 8.001], [3.192, 10.084, 6.113], [8.231, 4.339, 5.46], [2.28, 2.932, 13.142], [5.116, 2.912, 7.886], [6.744, 0.899, 8.676], [8.429, 6.52, 9.796], [7.1, 5.345, 6.142], [7.702, 2.66, 7.187], [7.386, 6.855, 8.646], [2.96, 8.577, 9.831], [7.171, 6.848, 5.462], [2.874, 4.507, 9.437], [5.604, 7.543, 10.707], [3.443, 3.727, 12.288], [9.468, 3.201, 11.853], [4.095, 9.764, 9.864], [8.081, 6.117, 11.32], [8.036, 0.243, 11.707], [1.708, 10.411, 6.745], [7.702, 8.119, 7.679], [9.097, 1.572, 5.372], [2.589, 4.702, 17.121], [4.88, 3.323, 12.838], [4.488, 10.1, 8.342], [6.295, 1.896, 7.484], [0.325, 7.788, 9.987], [5.271, 9.617, 13.895], [5.653, 8.899, 6.167], [4.717, 10.113, 6.733], [10.487, 3.394, 6.674], [3.001, 5.229, 12.68], [2.819, 6.38, 11.574], [4.317, 6.905, 11.39], [4.661, 6.272, 24.148], [1.179, 7.923, 18.651], [2.658, 7.996, 20.041], [6.1, 9.775, 22.622], [10.298, 2.683, 18.738], [6.592, 1.098, 18.415], [5.197, 4.835, 15.254], [7.758, 0.893, 20.099], [10.376, 9.703, 18.84], [6.388, 8.08, 18.474], [4.011, 1.079, 18.503], [3.627, 6.279, 19.953], [2.219, 6.274, 24.097], [0.849, 2.774, 22.616], [9.912, 9.774, 24.148], [4.985, 1.025, 22.33], [1.463, 4.557, 18.341], [5.005, 9.738, 18.597], [5.232, 10.133, 16.536], [10.234, 8.024, 22.334], [7.981, 1.481, 16.806], [4.986, 8.023, 22.335], [1.103, 6.186, 20.507], [10.235, 4.525, 22.332], [10.28, 6.308, 18.94], [2.219, 2.774, 24.09], [6.538, 4.421, 18.468], [8.766, 4.522, 23.725], [6.103, 2.774, 22.627], [5.212, 2.768, 18.744], [9.912, 6.273, 24.148], [7.76, 4.547, 20.059], [8.843, 9.655, 20.348], [4.985, 4.523, 22.334], [2.261, 1.022, 22.135], [3.942, 4.189, 17.843], [0.85, 6.275, 22.622], [2.219, 9.778, 24.095], [3.513, 4.521, 23.723], [7.47, 2.776, 24.104], [7.513, 4.519, 22.141], [1.116, 1.026, 18.595], [2.613, 4.59, 20.113], [9.694, 6.344, 15.236], [7.513, 1.029, 22.141], [8.862, 2.626, 20.165], [7.512, 8.024, 22.14], [4.66, 9.773, 24.146], [3.513, 1.022, 23.72], [6.35, 2.743, 20.47], [6.1, 6.272, 22.624], [6.34, 9.73, 20.406], [3.514, 8.022, 23.724], [7.47, 9.777, 24.095], [3.428, 8.537, 17.949], [2.263, 4.525, 22.136], [9.373, 4.556, 18.774], [8.764, 8.023, 23.724], [9.914, 2.772, 24.145], [10.234, 1.023, 22.33], [3.723, 2.896, 20.172], [6.179, 7.728, 15.524], [4.661, 2.771, 24.149], [2.757, 6.231, 16.632], [0.888, 7.664, 14.881], [2.549, 1.069, 19.993], [7.47, 6.275, 24.097], [3.704, 9.735, 20.217], [1.156, 2.848, 20.439], [2.262, 8.023, 22.14], [0.85, 9.774, 22.62], [8.766, 1.023, 23.725], [7.503, 9.759, 12.819], [1.019, 3.172, 14.518], [7.424, 3.222, 13.772], [7.148, 9.054, 14.578], [2.094, 3.649, 15.977], [2.056, 0.077, 12.898], [9.088, 0.777, 18.436], [4.307, 1.789, 14.902], [1.141, 9.757, 20.464], [6.112, 6.123, 16.918], [8.832, 6.377, 20.38], [4.173, 10.418, 15.096], [0.394, 9.382, 16.809], [0.181, 6.529, 16.909], [1.77, 7.995, 16.696], [0.431, 9.744, 14.212], [9.499, 2.693, 16.846], [7.609, 7.959, 20.002], [8.678, 7.969, 14.536], [6.47, 6.365, 20.514], [10.372, 4.627, 14.376], [9.062, 7.993, 18.6], [6.417, 2.603, 16.306], [0.305, 1.509, 14.689], [5.667, 3.208, 14.63], [2.608, 9.404, 15.465], [7.969, 10.443, 15.544]]}, "run_times": ["melt and quench of 2 cells with the learned potential PET-MAD, 64 runs (171 atoms): 2,213 to 5,624 s each on 4 vCPUs (AMD EPYC, Intel Xeon).", "r²SCAN relaxation, 128 runs (171 atoms): 453 to 12,162 s each on 16 vCPUs (AMD EPYC, Intel Xeon).", "HSE06 single point, 4 runs (171 atoms): 829 to 1,451 s each on 16 vCPUs (Intel Xeon)."]}